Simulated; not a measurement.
{"material": "HfSn on SiGe(110)", "family": "metallic compounds on silicon and germanium", "design": {"semiconductor": "SiGe", "face": "(110)", "contact": "HfSn"}, "name": "HfSn on SiGe(110)", "semiconductor": "SiGe", "semiconductor_face": "(110)", "contact": "HfSn", "contact_structure": "relaxed from COD 2310242", "contact_space_group": "P2_13", "spin": "none, so any magnetic order is left out", "terminating_element": null, "segregated_element": null, "method": "Periodic cells of alternating semiconductor and contact, each with two interfaces and its own orientation of the contact, which takes the strain. The learned potential PET-MAD chose each cell's endings and arrangement. Our DFT code then relaxed all but the semiconductor's middle in r²SCAN (PAW, 480 eV). A barrier joins r²SCAN's Fermi level to the bulk's HSE06 band edges through the electrostatic potential in that middle, with spin–orbit coupling in the valence edge. It and the interface energy are means of the cell's two interfaces. The interface energy is against the bulk semiconductor and the strained contact, whose strain energy is the learned potential's, at the chemical potentials given, and against the pure element for any added atoms. A relaxation has settled once its forces are under 0.12 eV/Å and the next step promises under 0.03 eV, or once they are under 0.35 eV/Å and two steps have gained under 0.03 eV.", "check_against_measurements": {"summary": "This method failed its comparison with measurements on such contacts. Against published barriers of 12 compound contacts on Si and Ge, half of them sputtered nitrides and most with one reading, it was 0.30 eV off (root mean square). The difference between two contacts was 0.36 eV off, which is worse than the 0.26 eV of predicting none, and had the right sign in only 7 of 18 pairs that differ by 0.2 eV or more. Three of the nitrides, including the worst miss, had an amorphous layer at the interface, which the calculation lacks, but it fails without them too. SiGe and interface energies are unchecked. So these values are this method's, and aren't known to be a real contact's.", "properties": {}}, "notes": ["every interface is clean and at 0 K; the search lets the outer 3 to 4 Å of each crystal mix, which for a reactive metal can take up most or all of the contact, as that may be only 11 Å thick", "the search is short and can miss the lowest arrangement, and the barriers have no image lowering or band bending", "the k-mesh is shifted to leave out the zone's centre, so states at a band's very edge aren't sampled; a negative barrier means that the Fermi level lies in the band, and its size is rough", "VASP supplied the band edges' small steps from the k-mesh to the true extrema, and the spin–orbit shift", "SiGe is an ordered crystal, which stands for the alloy with equal parts"], "caution": "Some of these results are doubtful; see the notes after them.", "electron_barrier_eV": 0.4, "hole_barrier_eV": 0.64, "hse06_band_gap_eV": 1.03, "interface_energy_J_per_m2": 0.12, "values_are": "means over the cells", "cells_without_a_result": 0, "barrier_standard_error_eV": 0.1, "barrier_standard_error_is": "from the 0.14 eV by which such a contact's cells usually scatter", "chemical_potentials_against_the_elements_eV": {"Si": 0.01, "Ge": 0.01, "Hf": -0.36, "Sn": -0.36}, "cells": [{"contact_face": "(110)", "contact_strains_percent": [-1.7, -1.7], "area_angstrom2": 43.5, "formula": "Ge28Hf19Si29Sn12", "electron_barrier_eV": 0.33, "hole_barrier_eV": 0.71, "interface_energy_J_per_m2": 0.05, "rough_electron_barriers_at_the_semiconductors_upper_and_lower_faces_from_the_field_in_its_middle_eV": [0.14, 0.52], "k_mesh": [6, 4, 1], "largest_force_eV_per_angstrom": 0.116, "relaxation_settled": true, "thickest_mixed_layer_angstrom": 2.9, "contact_atoms": 31, "contact_atoms_over_3.6_angstrom_from_the_semiconductors": 14, "structure_from_the_learned_potential": {"lattice_angstrom": [[0.0, 5.545, 0.0], [-7.841, 0.0, 0.0], [-0.971, -0.299, 42.087]], "species": ["Sn", "Sn", "Hf", "Hf", "Hf", "Ge", "Hf", "Ge", "Si", "Si", "Hf", "Hf", "Ge", "Si", "Si", "Ge", "Si", "Ge", "Si", "Ge", "Si", "Si", "Ge", "Ge", "Si", "Si", "Ge", "Ge", "Si", "Si", "Ge", "Ge", "Si", "Si", "Ge", "Ge", "Si", "Si", "Ge", "Ge", "Si", "Si", "Ge", "Ge", "Si", "Si", "Ge", "Ge", "Ge", "Ge", "Si", "Si", "Si", "Ge", "Ge", "Si", "Ge", "Si", "Si", "Ge", "Hf", "Si", "Si", "Si", "Ge", "Hf", "Ge", "Hf", "Hf", "Hf", "Sn", "Sn", "Sn", "Sn", "Hf", "Hf", "Hf", "Hf", "Sn", "Sn", "Sn", "Sn", "Hf", "Hf", "Hf", "Hf", "Sn", "Sn"], "cartesian_positions_angstrom": [[-1.258, 2.508, -15.873], [-4.334, 3.527, -15.223], [-1.992, 5.192, -14.931], [-5.041, 0.838, -14.257], [-7.072, 3.631, -14.014], [-7.706, 0.882, -13.473], [-2.32, 2.233, -12.99], [-3.493, 4.827, -12.573], [-5.026, 2.636, -12.21], [-1.03, 4.544, -12.209], [-6.0, 5.213, -11.607], [-7.672, 2.425, -11.114], [-2.058, 1.425, -9.986], [-0.198, 5.274, -9.96], [-3.846, 5.442, -9.903], [-5.47, 1.666, -9.816], [-1.996, 2.708, -7.898], [-0.061, 4.129, -7.837], [-5.853, 2.846, -7.798], [-3.877, 4.197, -7.828], [-3.904, 0.014, -5.866], [-0.011, 0.001, -5.891], [-5.878, 1.377, -5.889], [-1.958, 1.392, -5.888], [-1.96, 2.772, -3.921], [-5.881, 2.772, -3.921], [-3.921, 4.158, -3.921], [0.0, 4.158, -3.921], [0.0, 0.0, -1.96], [-3.921, 0.0, -1.96], [-1.96, 1.386, -1.96], [-5.881, 1.386, -1.96], [-5.881, 2.772, 0.0], [-1.96, 2.772, 0.0], [0.0, 4.158, 0.0], [-3.921, 4.158, 0.0], [-3.921, 0.0, 1.96], [0.0, 0.0, 1.96], [-5.881, 1.386, 1.96], [-1.96, 1.386, 1.96], [-1.96, 2.772, 3.921], [-5.881, 2.772, 3.921], [-3.921, 4.158, 3.921], [0.0, 4.158, 3.921], [-0.004, -0.008, 5.897], [-3.924, 0.002, 5.873], [-1.956, 1.379, 5.887], [-5.89, 1.386, 5.886], [-3.914, 4.136, 7.811], [-0.013, 4.17, 7.882], [-5.899, 2.781, 7.845], [-1.948, 2.766, 7.854], [-3.94, 5.568, 9.72], [-5.896, 1.367, 9.781], [-1.958, 1.38, 9.828], [-7.832, 5.513, 9.898], [-3.955, 4.151, 11.618], [-5.798, 2.651, 11.789], [-1.894, 2.761, 11.856], [-7.62, 4.114, 11.897], [-1.832, 0.078, 12.594], [-3.161, 1.978, 13.819], [-4.262, 5.146, 13.931], [-0.316, 1.585, 14.052], [-5.695, 1.819, 14.058], [-6.943, 4.762, 14.668], [-1.475, 3.41, 15.427], [-2.128, 0.482, 15.722], [-4.151, 3.262, 15.889], [-7.109, 2.11, 16.569], [-4.826, 0.419, 16.925], [-0.065, 5.0, 17.609], [-2.086, 2.142, 18.102], [-5.331, 3.201, 18.748], [-2.941, 4.868, 18.897], [-6.034, 0.523, 19.75], [-0.14, 3.324, 20.01], [-3.27, 2.141, 20.815], [-0.89, 0.461, 20.93], [-4.039, 4.977, 21.643], [-6.066, 2.201, 22.147], [-1.399, 3.24, 22.844], [-6.857, 4.909, 22.953], [-2.133, 0.559, 23.793], [-4.08, 3.307, 24.044], [-7.195, 2.134, 24.889], [-4.791, 0.448, 25.01], [-0.162, 4.973, 25.686]]}, "structure_relaxed_in_r2scan": {"lattice_angstrom": [[0.0, 5.545, 0.0], [-7.841, 0.0, 0.0], [-0.867, -0.259, 42.072]], "species": ["Sn", "Sn", "Hf", "Hf", "Hf", "Ge", "Hf", "Ge", "Si", "Si", "Hf", "Hf", "Ge", "Si", "Si", "Ge", "Si", "Ge", "Si", "Ge", "Si", "Si", "Ge", "Ge", "Si", "Si", "Ge", "Ge", "Si", "Si", "Ge", "Ge", "Si", "Si", "Ge", "Ge", "Si", "Si", "Ge", "Ge", "Si", "Si", "Ge", "Ge", "Si", "Si", "Ge", "Ge", "Ge", "Ge", "Si", "Si", "Si", "Ge", "Ge", "Si", "Ge", "Si", "Si", "Ge", "Hf", "Si", "Si", "Si", "Ge", "Hf", "Ge", "Hf", "Hf", "Hf", "Sn", "Sn", "Sn", "Sn", "Hf", "Hf", "Hf", "Hf", "Sn", "Sn", "Sn", "Sn", "Hf", "Hf", "Hf", "Hf", "Sn", "Sn"], "cartesian_positions_angstrom": [[-1.223, 2.45, -15.855], [-4.36, 3.502, -15.214], [-2.023, 5.163, -14.916], [-5.109, 0.818, -14.201], [-7.046, 3.61, -13.998], [-7.748, 0.822, -13.402], [-2.315, 2.256, -12.999], [-3.473, 4.841, -12.567], [-4.964, 2.625, -12.182], [-1.0, 4.5, -12.168], [-5.976, 5.141, -11.562], [-7.596, 2.377, -11.116], [-2.02, 1.44, -9.981], [-0.205, 5.283, -9.988], [-3.812, 5.489, -9.852], [-5.384, 1.722, -9.832], [-1.983, 2.721, -7.892], [-0.074, 4.167, -7.85], [-5.88, 2.864, -7.816], [-3.885, 4.204, -7.82], [-3.91, 0.02, -5.86], [-0.014, 0.009, -5.883], [-5.883, 1.39, -5.901], [-1.963, 1.397, -5.889], [-1.96, 2.772, -3.921], [-5.881, 2.772, -3.921], [-3.921, 4.158, -3.921], [0.0, 4.158, -3.921], [0.0, 0.0, -1.96], [-3.921, 0.0, -1.96], [-1.96, 1.386, -1.96], [-5.881, 1.386, -1.96], [-5.881, 2.772, 0.0], [-1.96, 2.772, 0.0], [0.0, 4.158, 0.0], [-3.921, 4.158, 0.0], [-3.921, 0.0, 1.96], [0.0, 0.0, 1.96], [-5.881, 1.386, 1.96], [-1.96, 1.386, 1.96], [-1.96, 2.772, 3.921], [-5.881, 2.772, 3.921], [-3.921, 4.158, 3.921], [0.0, 4.158, 3.921], [0.008, -0.003, 5.893], [-3.914, 0.005, 5.874], [-1.949, 1.383, 5.888], [-5.878, 1.395, 5.889], [-3.896, 4.158, 7.825], [0.008, 4.174, 7.875], [-5.87, 2.788, 7.849], [-1.938, 2.782, 7.846], [-3.897, 5.576, 9.754], [-5.862, 1.375, 9.781], [-1.927, 1.417, 9.837], [-7.806, 5.535, 9.862], [-3.955, 4.144, 11.652], [-5.798, 2.658, 11.778], [-1.832, 2.772, 11.898], [-7.609, 4.144, 11.86], [-1.851, 0.089, 12.559], [-3.206, 1.992, 13.806], [-4.304, 5.139, 13.949], [-0.365, 1.627, 14.007], [-5.75, 1.83, 14.074], [-7.033, 4.822, 14.655], [-1.481, 3.414, 15.41], [-2.158, 0.477, 15.656], [-4.161, 3.285, 15.876], [-7.141, 2.086, 16.565], [-4.859, 0.422, 16.938], [-0.151, 4.968, 17.619], [-2.165, 2.116, 18.066], [-5.355, 3.158, 18.725], [-2.993, 4.846, 18.892], [-6.03, 0.475, 19.782], [-0.202, 3.25, 19.984], [-3.244, 2.138, 20.824], [-0.918, 0.417, 20.926], [-4.029, 4.973, 21.677], [-6.058, 2.22, 22.099], [-1.36, 3.208, 22.869], [-6.864, 4.922, 22.929], [-2.09, 0.507, 23.815], [-4.053, 3.259, 24.035], [-7.116, 2.146, 24.9], [-4.767, 0.418, 25.036], [-0.103, 4.979, 25.697]]}}, {"contact_face": "(110)", "contact_strains_percent": [-1.7, -1.7], "area_angstrom2": 43.5, "formula": "Ge25Hf18Si25Sn12", "electron_barrier_eV": 0.47, "hole_barrier_eV": 0.57, "interface_energy_J_per_m2": 0.2, "depth_of_the_deepest_atom_whose_bonding_differs_from_the_bulks_angstrom": 3.9, "k_mesh": [6, 4, 1], "largest_force_eV_per_angstrom": 0.039, "relaxation_settled": true, "thickest_mixed_layer_angstrom": 3.2, "contact_atoms": 30, "contact_atoms_over_3.6_angstrom_from_the_semiconductors": 14, "structure_from_the_learned_potential": {"lattice_angstrom": [[0.0, 5.545, 0.0], [-7.841, 0.0, 0.0], [-0.516, 2.276, 38.404]], "species": ["Sn", "Sn", "Hf", "Hf", "Hf", "Si", "Hf", "Si", "Ge", "Si", "Ge", "Hf", "Si", "Ge", "Ge", "Si", "Si", "Ge", "Si", "Ge", "Si", "Si", "Ge", "Ge", "Si", "Si", "Ge", "Ge", "Si", "Si", "Ge", "Ge", "Si", "Si", "Ge", "Ge", "Si", "Si", "Ge", "Ge", "Si", "Si", "Ge", "Ge", "Si", "Si", "Ge", "Ge", "Ge", "Si", "Ge", "Si", "Hf", "Si", "Ge", "Ge", "Si", "Hf", "Ge", "Hf", "Hf", "Hf", "Sn", "Sn", "Sn", "Sn", "Hf", "Hf", "Hf", "Hf", "Sn", "Sn", "Sn", "Sn", "Hf", "Hf", "Hf", "Hf", "Sn", "Sn"], "cartesian_positions_angstrom": [[-3.919, 4.687, -15.827], [-0.877, 3.708, -15.104], [-3.133, 2.004, -14.81], [-5.979, 3.57, -14.102], [-0.13, 0.845, -14.012], [-5.327, 0.753, -13.653], [-3.055, 5.031, -12.892], [-1.676, 2.258, -12.238], [-4.136, 2.572, -12.224], [-6.83, 2.151, -11.986], [-0.555, 4.54, -11.972], [-5.8, 4.708, -11.423], [-3.796, 5.6, -9.972], [-1.869, 1.453, -9.895], [-5.932, 1.461, -9.782], [-0.015, 5.477, -9.685], [-1.972, 2.77, -7.877], [-3.886, 4.214, -7.937], [-5.859, 2.818, -7.823], [-0.022, 4.123, -7.748], [-3.912, -0.022, -5.907], [-0.005, 0.027, -5.855], [-5.857, 1.38, -5.887], [-1.977, 1.393, -5.898], [-1.96, 2.772, -3.921], [-5.881, 2.772, -3.921], [-3.921, 4.158, -3.921], [0.0, 4.158, -3.921], [0.0, 0.0, -1.96], [-3.921, 0.0, -1.96], [-1.96, 1.386, -1.96], [-5.881, 1.386, -1.96], [-5.881, 2.772, 0.0], [-1.96, 2.772, 0.0], [0.0, 4.158, 0.0], [-3.921, 4.158, 0.0], [-3.921, 0.0, 1.96], [0.0, 0.0, 1.96], [-5.881, 1.386, 1.96], [-1.96, 1.386, 1.96], [-1.96, 2.772, 3.921], [-5.881, 2.772, 3.921], [-3.921, 4.158, 3.921], [0.0, 4.158, 3.921], [0.006, -0.022, 5.956], [-3.929, -0.008, 5.859], [-1.969, 1.387, 5.868], [-5.874, 1.373, 5.872], [-3.997, 4.247, 7.878], [-5.823, 2.704, 7.866], [-7.691, 4.117, 7.983], [-1.985, 2.771, 7.9], [-1.881, 0.141, 8.64], [-3.369, 1.674, 10.084], [-6.226, 1.949, 10.129], [-2.33, 3.844, 10.59], [-0.775, 1.688, 10.668], [-7.524, 4.467, 10.988], [-5.189, 0.163, 11.77], [-4.526, 3.014, 12.053], [-2.504, 0.319, 12.299], [-7.342, 1.447, 13.098], [-1.854, 3.11, 13.396], [-6.603, 4.136, 13.936], [-4.512, 1.467, 14.513], [-1.334, 0.378, 15.181], [-3.747, 4.301, 15.294], [-0.591, 3.064, 16.157], [-6.494, 0.268, 16.367], [-3.371, 1.494, 17.24], [-5.75, 3.135, 17.314], [-2.589, 4.21, 18.011], [-0.556, 1.363, 18.526], [-5.258, 0.348, 19.236], [-7.644, 4.197, 19.334], [-4.467, 3.032, 20.144], [-2.565, 0.314, 20.444], [-7.319, 1.439, 21.276], [-1.819, 3.186, 21.459], [-6.46, 4.154, 22.038]]}, "structure_relaxed_in_r2scan": {"lattice_angstrom": [[0.0, 5.545, 0.0], [-7.841, 0.0, 0.0], [-0.594, 2.227, 38.413]], "species": ["Sn", "Sn", "Hf", "Hf", "Hf", "Si", "Hf", "Si", "Ge", "Si", "Ge", "Hf", "Si", "Ge", "Ge", "Si", "Si", "Ge", "Si", "Ge", "Si", "Si", "Ge", "Ge", "Si", "Si", "Ge", "Ge", "Si", "Si", "Ge", "Ge", "Si", "Si", "Ge", "Ge", "Si", "Si", "Ge", "Ge", "Si", "Si", "Ge", "Ge", "Si", "Si", "Ge", "Ge", "Ge", "Si", "Ge", "Si", "Hf", "Si", "Ge", "Ge", "Si", "Hf", "Ge", "Hf", "Hf", "Hf", "Sn", "Sn", "Sn", "Sn", "Hf", "Hf", "Hf", "Hf", "Sn", "Sn", "Sn", "Sn", "Hf", "Hf", "Hf", "Hf", "Sn", "Sn"], "cartesian_positions_angstrom": [[-3.959, 4.696, -15.831], [-0.87, 3.686, -15.084], [-3.128, 2.014, -14.776], [-5.993, 3.581, -14.055], [-0.096, 0.819, -13.99], [-5.286, 0.752, -13.544], [-3.039, 4.979, -12.921], [-1.66, 2.226, -12.252], [-4.115, 2.595, -12.172], [-6.838, 2.133, -11.977], [-0.537, 4.545, -11.989], [-5.754, 4.604, -11.358], [-3.797, 5.628, -9.952], [-1.861, 1.472, -9.895], [-5.932, 1.457, -9.793], [-0.024, 5.468, -9.688], [-1.986, 2.781, -7.87], [-3.915, 4.222, -7.938], [-5.879, 2.81, -7.813], [-0.032, 4.124, -7.754], [-3.921, -0.023, -5.901], [-0.009, 0.027, -5.859], [-5.864, 1.379, -5.881], [-1.987, 1.393, -5.9], [-1.96, 2.772, -3.921], [-5.881, 2.772, -3.921], [-3.921, 4.158, -3.921], [0.0, 4.158, -3.921], [0.0, 0.0, -1.96], [-3.921, 0.0, -1.96], [-1.96, 1.386, -1.96], [-5.881, 1.386, -1.96], [-5.881, 2.772, 0.0], [-1.96, 2.772, 0.0], [0.0, 4.158, 0.0], [-3.921, 4.158, 0.0], [-3.921, 0.0, 1.96], [0.0, 0.0, 1.96], [-5.881, 1.386, 1.96], [-1.96, 1.386, 1.96], [-1.96, 2.772, 3.921], [-5.881, 2.772, 3.921], [-3.921, 4.158, 3.921], [0.0, 4.158, 3.921], [0.004, -0.025, 5.942], [-3.932, -0.028, 5.872], [-1.971, 1.4, 5.87], [-5.875, 1.367, 5.874], [-3.978, 4.237, 7.902], [-5.822, 2.726, 7.845], [-7.715, 4.121, 7.967], [-1.973, 2.769, 7.891], [-1.896, 0.16, 8.674], [-3.382, 1.695, 10.137], [-6.185, 2.046, 10.143], [-2.237, 3.87, 10.615], [-0.719, 1.714, 10.661], [-7.433, 4.484, 11.029], [-5.175, 0.248, 11.843], [-4.477, 3.1, 12.069], [-2.473, 0.34, 12.3], [-7.327, 1.492, 13.156], [-1.8, 3.153, 13.401], [-6.532, 4.172, 13.997], [-4.453, 1.453, 14.508], [-1.328, 0.404, 15.193], [-3.698, 4.271, 15.319], [-0.608, 3.11, 16.211], [-6.451, 0.335, 16.38], [-3.416, 1.45, 17.276], [-5.748, 3.165, 17.365], [-2.634, 4.156, 18.097], [-0.605, 1.337, 18.525], [-5.302, 0.341, 19.281], [-7.662, 4.166, 19.372], [-4.541, 3.039, 20.206], [-2.579, 0.292, 20.47], [-7.41, 1.373, 21.324], [-1.878, 3.155, 21.548], [-6.524, 4.092, 22.102]]}}], "notes_on_the_results": {"notes": ["the chemical potentials given are in the middle of the range that the two crystals allow; the search could add or remove atoms at those, as if from a reservoir, and the interface energy includes what that gained; had the two crystals been their only source, with pure elements left over, the same cells would give about 0.6 J/m², or less if those elements reacted in turn", "in all of its cells the two crystals have mixed, so the interface isn't abrupt: the barrier there is that of the mixed layer found, and not of the contact's own crystal and face, and the interface energy includes the heat of that reaction, as far as this thin cell and short search let it go"]}, "run_times": ["structure search with the learned potential PET-MAD, 4 runs (80 to 124 atoms): 410 to 717 s each on 16 vCPUs (AMD EPYC).", "r²SCAN relaxation in our DFT code, 2 runs (80 to 88 atoms): 72 to 75 s each on 16 vCPUs (AMD EPYC, Intel Xeon).", "r²SCAN single point in our DFT code (88 atoms): 335 s on 16 vCPUs (AMD EPYC).", "r²SCAN single point in our DFT code (80 atoms): 105 s on 16 vCPUs (AMD EPYC)."]}